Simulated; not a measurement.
{"formula": "Zr3Ni2", "space_group": "P4/mbm", "property": "relaxed structure and formation energy", "method": {"name": "r²SCAN", "program": "dft", "known_error": "On alloys and other crystals with few anions or none in our tests, it missed measured formation enthalpies by 0.05 eV per atom and volumes by 1.5% on average. Its competing phases and elements may have used any of our builds. Put on one zero, their energies agreed within 0.13 meV per atom in nine of ten, but about one magnetic run in fifty ended in another state."}, "notes": ["A learned potential took the relaxation's first steps, and DFT finished it. No distortion of lower symmetry was looked for, except any that an order of spins or orbitals brings, so the crystal may be unstable against one.", "The hull is built from a list of measured and predicted phases of these elements, in the same method. Most of those were relaxed by a learned potential and then loosely by DFT, which in a few left the potential's cell as it was.", "In our tests the cohesive energies of 22 transition metals missed by 0.4 eV per atom on average, and a compound carries its elements' errors in proportion.", "The states at the Fermi level are averaged over about 0.1 eV.", "A label such as Zr1 counts that element's sites, in the structure's order.", "The formation energy is relative to ω-Zr (lower in r²SCAN than its usual form) and ferromagnetic fcc Ni.", "Our list of phases has no other structure of this formula, so none was compared."], "caution": "Some of these results are doubtful; see the notes after them.", "structure": {"cell": {"a": 7.334, "c": 3.301}, "sites": [["Zr", "2a", 0, 0, 0], ["Zr", "4h", 0.1661, 0.6661, 0.5], ["Ni", "4g", 0.3762, 0.8762, 0]], "relaxed_in": "r²SCAN", "before_relaxation": {"source": "a calculated one from the Open Quantum Materials Database", "space_group": "P4/mbm", "cell": {"a": 7.355, "c": 3.307}, "sites": [["Zr", "2a", 0, 0, 0], ["Zr", "4h", 0.1671, 0.6671, 0.5], ["Ni", "4g", 0.3761, 0.8761, 0]]}}, "values": {"formation_energy_eV_per_atom": -0.308, "energy_above_hull_meV_per_atom": 57, "cohesive_energy_eV_per_atom": 5.58, "band_gap_eV": 0.0, "states_at_fermi_level_per_eV_per_atom": 0.96, "unenhanced_sommerfeld_coefficient_mJ_per_K2_per_mol_of_atoms": 2.26, "density_g_per_cm3": 7.31, "volume_Å3_per_atom": 17.76, "magnetic_order": "none", "dimensions_of_bonding": 3, "is_polar": false, "nearest_neighbours_Å": {"Ni–Ni": 2.57, "Zr–Ni": 2.71}, "neighbours": {"Zr1": "4 Ni at 2.90 Å and 10 Zr (8 at 3.19 and 2 at 3.30 Å)", "Zr2": "6 Ni (4 at 2.71 and 2 at 2.73 Å) and 7 Zr (4 at 3.19, 2 at 3.30 and 1 at 3.44 Å)", "Ni": "1 Ni at 2.57 Å and 8 Zr (4 at 2.71, 2 at 2.73 and 2 at 2.90 Å)"}, "lowest_mixture_of_other_formulas": [{"formula": "Zr2Ni", "space_group": "I4/mcm", "share_of_atoms": 0.6, "formation_energy_eV_per_atom": -0.305, "structure_is_from": "the Materials Project"}, {"formula": "ZrNi", "space_group": "Cmcm", "share_of_atoms": 0.4, "formation_energy_eV_per_atom": -0.456, "structure_is_from": "the Materials Project"}], "energy_above_that_mixture_meV_per_atom": 57}, "notes_on_the_results": {"notes": ["In a separate calculation of its elastic constants at 0 K, a strain lowered the structure's energy, so it came out mechanically unstable. These values are for it undistorted.", "The relaxed crystal is itself among the listed phases, one from OQMD.", "No lower state came from starting with parallel or opposed spins."]}, "run_times": {"relaxation_and_ground_state": ["The learned potential PET-OMat, first guess at the structure, which DFT may not use (10 atoms): 7 s on 4 vCPUs (Intel Xeon).", "r²SCAN single point, 12 runs: from 10 s (10 atoms, 192 k-points, light settings) to 41 s (20 atoms, 96 k-points, spin-polarised, light settings) on 4 vCPUs (AMD EPYC), summing to 4.1 min.", "r²SCAN single point, 4 runs (spin-polarised, light settings): from 9 s (10 atoms, 192 k-points) to 23 s (20 atoms, 96 k-points) on 16 vCPUs (AMD EPYC), summing to 58 s.", "r²SCAN relaxation (10 atoms, 275 k-points, 5 steps): 9 s on 16 vCPUs (AMD EPYC).", "r²SCAN single point with band energies (10 atoms, 252 k-points, bands at 148 k-points): 9 s on 16 vCPUs (AMD EPYC).", "Together these used 37 vCPU-minutes."]}}